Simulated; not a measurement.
{"material": "amorphous SiO₂/largely crystalline HfO₂ with an oxide layer of 50% Mg and 50% V, at 3.6×10¹⁴ cations/cm²", "family": "thinner and thicker dipole layers between amorphous silica and largely crystalline hafnia", "design": {"dopant": "V", "codopant": "Mg", "share": 50, "cations": 4}, "added_cations_1e14_per_cm2": {"Mg": 1.81, "V": 1.81}, "method": "Learned potentials made this structure. NEP89 quenched the two films, and PET-MAD relaxed them, and then, with every mass set to 25 u, melted the middle of the stack at 5000 K, held it at 3200 K for 4.5 ps, cooled it to 1400 K in 9 ps and then to 100 K, and relaxed it. r²SCAN at 500 eV (PAW, Γ point, dipole correction) then relaxed it for up to 12 steps, towards 0.12 eV/Å. Atoms tagged 0 stayed where the potentials put them, and those tagged 2 moved as one body. The undoped stacks' and crystalline oxides' values were calculated beforehand in the DFT code, with the same PAW files. A threshold shift is the vacuum step of a blank, which is the same stack with a layer of HfO₂, less this stack's. The blank's layer has as many cations as this one. What HSE06 adds to the blank is taken from a blank with eight. No cell was tested for whether bonds still join the silica to the hafnia.", "check_against_measurements": "At this dose the method failed its check. With La, Al and Y, mean shifts from the blank were 0.165 V off, where predicting no shift gives 0.166, though the three came out in the measured order. From the stack with no layer, which wasn't the check's zero, they were 0.05 V off. The measured values were interpolated or scaled from other doses, and the other elements and quantities are unchecked at this one. Measured with Mg alone, in other stacks: −0.2 V (Ritzenthaler et al., ICICDT 2015) and −0.5 V (Sato et al., VLSI Symposium 2008), both at unknown doses. No measured shift was compared for V.", "limits": "There is no silicon channel, gate metal or fixed charge, and the layer was put at the interface by hand. The potentials have no explicit long-range electrostatics. PET-MAD's energies favour large dipoles more than r²SCAN's do, so it probably exaggerates differences between layers. The slab's free faces can set its gap. The melt's height is fixed by an assumed volume for each oxide, which the added thickness mostly repeats.", "note": "This is one small glass. Its step scatters from glass to glass by 0.6 to 1.2 V, depending on the layer, so only the mean of many is a prediction. A state's shares are as the DFT code divides it among the atoms, and another division would give other shares.", "zero_of_the_shifts": "The blank only adds HfO₂ to HfO₂, which should shift nothing, yet its vacuum step lies 0.21 ± 0.05 V from that of the stack with no layer, for an unknown cause. So the zero of these shifts is unsure by about that much, and those from the blank were mostly more negative than the measured ones. This layer's mean shift is negative from the blank and positive from the stack with no layer, so the calculation doesn't show which way it moves a threshold.", "threshold_shift_of_all_cells_V": {"mean": -0.188, "standard_error": 0.069, "cells": 125, "mean_from_the_stack_with_no_layer": 0.022}, "r2SCAN": {"vacuum_step_hafnia_less_silica_eV": -1.208, "slab_gap_eV": 1.833, "highest_filled_state_shares": {"Si": 0.0, "O": 0.95, "Hf": 0.05, "Mg": 0.0, "V": 0.0}, "lowest_empty_state_shares": {"Si": 0.01, "O": 0.25, "Hf": 0.01, "Mg": 0.0, "V": 0.73}, "threshold_shift_V": -0.378, "largest_force_left_eV_per_angstrom": 0.082, "dopants": {"Mg": {"effective_coordination_number": 4.24, "oxygen_bond_angstrom": 2.04, "share_of_its_oxygens_on_Si": 0.11, "share_of_its_oxygens_on_Hf": 0.89}, "V": {"effective_coordination_number": 4.11, "oxygen_bond_angstrom": 1.736, "share_of_its_oxygens_on_Si": 0.25, "share_of_its_oxygens_on_Hf": 0.5}}, "Si_O_Si_bridges": 46, "oxygens_on_one_Si": 4, "O_O_bonds": 0}, "structure_from_the_learned_potentials": {"cell_angstrom": [10.5, 10.5, 28.0], "elements": "Si Si Si Si O Si O O O O O O O O Si O Si O O O O Si Si O Si O Si Si O Si O Si O O Si O O Si Si O Si O O O Si O Si O O O O O O O O Si O O O Si O O O O O O Si O O O Si O O O O Hf Hf Hf O O Hf O Hf O Hf O O Hf O O Hf Hf O O Hf Hf O O Hf Hf O O O O Hf O O Hf O Hf O O Hf O O O O O O O Hf O O O O Hf Hf O O O O O Hf Hf O O O O O O O O Hf Hf Mg O Mg O V O O O O V O", "tags": "10110101010010101001100110010000001010010001110011011111001011010101111012222222211112211112212111111122111221212121221211121121221112221212222211111111111", "positions_angstrom": [[3.347, 10.164, 11.777], [0.029, 0.477, 6.329], [5.453, 4.322, 13.328], [1.379, 1.031, 9.976], [0.359, 4.674, 5.69], [7.805, 3.118, 11.518], [9.82, 3.483, 7.712], [8.417, 9.269, 15.139], [0.684, 6.24, 7.899], [4.704, 0.53, 12.079], [0.181, 1.954, 5.677], [3.672, 9.9, 7.981], [10.055, 7.332, 10.25], [10.15, 7.222, 5.701], [4.461, 3.962, 9.607], [7.643, 7.976, 5.778], [10.298, 6.067, 9.281], [6.54, 6.491, 7.577], [8.519, 3.264, 5.409], [5.604, 0.184, 9.668], [0.548, 8.82, 11.943], [5.299, 6.483, 8.588], [2.772, 0.63, 7.379], [6.745, 4.055, 12.354], [5.617, 1.256, 10.916], [7.267, 3.893, 7.631], [9.726, 9.904, 8.85], [2.7, 5.015, 11.766], [4.418, 3.445, 8.08], [9.18, 8.419, 6.205], [9.658, 9.838, 5.529], [4.358, 3.107, 6.51], [4.987, 6.878, 5.498], [2.139, 1.494, 8.608], [0.233, 3.609, 11.289], [1.559, 10.446, 6.537], [2.269, 0.777, 11.305], [0.732, 6.16, 6.269], [6.57, 6.749, 5.988], [5.31, 8.026, 9.114], [3.713, 6.039, 6.161], [9.44, 8.628, 7.824], [3.912, 6.239, 7.765], [4.967, 2.686, 10.477], [4.581, 9.454, 9.258], [2.292, 6.605, 11.927], [8.556, 4.02, 8.586], [9.779, 0.637, 7.773], [5.204, 3.13, 14.391], [8.498, 8.473, 12.398], [2.232, 6.563, 5.768], [0.399, 2.225, 10.449], [5.442, 5.288, 9.674], [6.943, 0.279, 13.694], [8.079, 3.33, 9.94], [9.619, 8.561, 11.222], [7.074, 5.351, 5.338], [8.817, 5.601, 8.909], [9.312, 3.4, 12.115], [9.993, 3.36, 6.1], [0.296, 4.832, 10.214], [4.067, 4.712, 12.593], [3.708, 4.437, 5.813], [0.706, 10.115, 9.528], [3.584, 1.677, 6.421], [1.48, 4.027, 12.257], [7.146, 3.866, 6.006], [3.068, 4.527, 10.24], [3.584, 9.213, 10.498], [8.891, 9.663, 10.212], [1.717, 7.959, 12.7], [5.812, 2.971, 5.776], [0.811, 5.431, 19.006], [0.798, 6.61, 22.609], [7.801, 6.609, 22.602], [4.3, 10.491, 21.132], [6.05, 2.655, 22.232], [7.8, 10.493, 21.133], [6.05, 4.126, 20.839], [9.552, 6.654, 20.646], [9.549, 2.655, 22.239], [4.268, 1.114, 15.995], [10.475, 6.589, 15.424], [7.809, 2.765, 18.898], [0.793, 9.546, 17.529], [6.051, 6.653, 20.646], [9.551, 4.126, 20.848], [2.527, 6.723, 18.519], [6.33, 5.655, 16.79], [4.264, 5.576, 18.983], [4.476, 9.717, 17.102], [7.801, 5.24, 21.129], [7.796, 3.803, 22.659], [7.819, 7.966, 18.609], [0.8, 5.242, 21.135], [7.817, 4.164, 17.443], [4.64, 0.07, 18.853], [9.826, 8.165, 16.919], [0.651, 4.26, 17.122], [4.311, 3.007, 16.387], [6.192, 8.196, 14.129], [4.491, 2.694, 18.395], [2.547, 1.406, 20.65], [2.549, 9.379, 20.848], [9.647, 1.674, 18.541], [0.713, 0.254, 19.06], [0.78, 2.815, 18.624], [0.798, 10.493, 21.135], [6.052, 1.403, 20.649], [8.007, 9.463, 17.232], [2.546, 6.657, 20.651], [0.288, 4.742, 15.16], [4.3, 5.241, 21.13], [6.431, 2.824, 16.691], [4.302, 6.608, 22.605], [2.54, 9.574, 16.692], [9.549, 9.377, 20.843], [4.301, 3.8, 22.657], [1.53, 6.385, 16.777], [6.051, 9.375, 20.842], [6.187, 1.542, 18.501], [7.847, 0.182, 18.963], [7.679, 5.47, 19.029], [0.799, 1.36, 22.61], [0.94, 8.043, 18.877], [9.618, 6.918, 18.613], [2.55, 2.655, 22.235], [6.442, 0.21, 16.81], [7.798, 9.051, 22.66], [0.797, 9.053, 22.66], [9.65, 0.244, 17.053], [2.542, 3.671, 16.825], [5.95, 6.819, 18.464], [2.549, 7.905, 22.236], [4.301, 9.05, 22.659], [0.8, 3.803, 22.662], [9.385, 5.599, 17.14], [7.8, 1.36, 22.609], [4.162, 7.952, 18.2], [4.299, 1.358, 22.604], [2.55, 4.127, 20.846], [9.549, 1.406, 20.652], [6.05, 7.903, 22.232], [9.549, 7.904, 22.232], [2.643, 2.666, 19.066], [2.876, 9.117, 12.924], [6.147, 1.384, 15.105], [7.092, 1.639, 11.492], [7.539, 9.237, 13.74], [5.765, 5.662, 14.238], [6.154, 8.145, 16.661], [1.055, 7.509, 14.084], [8.183, 6.584, 15.002], [6.584, 6.786, 15.268], [9.429, 3.06, 16.948]]}, "structure_after_r2SCAN": {"cell_angstrom": [10.5, 10.5, 28.0], "elements": "Si Si Si Si O Si O O O O O O O O Si O Si O O O O Si Si O Si O Si Si O Si O Si O O Si O O Si Si O Si O O O Si O Si O O O O O O O O Si O O O Si O O O O O O Si O O O Si O O O O Hf Hf Hf O O Hf O Hf O Hf O O Hf O O Hf Hf O O Hf Hf O O Hf Hf O O O O Hf O O Hf O Hf O O Hf O O O O O O O Hf O O O O Hf Hf O O O O O Hf Hf O O O O O O O O Hf Hf Mg O Mg O V O O O O V O", "tags": "10110101010010101001100110010000001010010001110011011111001011010101111012222222211112211112212111111122111221212121221211121121221112221212222211111111111", "positions_angstrom": [[3.404, 10.13, 11.778], [0.029, 0.477, 6.329], [5.575, 4.086, 13.416], [1.412, 0.996, 9.983], [0.359, 4.674, 5.69], [7.866, 3.046, 11.502], [9.82, 3.483, 7.712], [8.824, 8.91, 15.106], [0.684, 6.24, 7.899], [4.77, 0.49, 12.062], [0.181, 1.954, 5.677], [3.672, 9.9, 7.981], [10.206, 7.297, 10.187], [10.15, 7.222, 5.701], [4.545, 3.92, 9.615], [7.643, 7.976, 5.778], [10.328, 6.007, 9.265], [6.54, 6.491, 7.577], [8.519, 3.264, 5.409], [5.655, 0.138, 9.647], [0.676, 8.695, 11.966], [5.299, 6.483, 8.588], [2.772, 0.63, 7.379], [6.789, 3.96, 12.324], [5.7, 1.194, 10.904], [7.267, 3.893, 7.631], [9.726, 9.904, 8.85], [2.826, 4.899, 11.873], [4.418, 3.445, 8.08], [9.18, 8.419, 6.205], [9.658, 9.838, 5.529], [4.358, 3.107, 6.51], [4.987, 6.878, 5.498], [2.139, 1.494, 8.608], [0.285, 3.567, 11.287], [1.559, 10.446, 6.537], [2.319, 0.74, 11.302], [0.732, 6.16, 6.269], [6.57, 6.749, 5.988], [5.322, 8.018, 9.106], [3.713, 6.039, 6.161], [9.44, 8.628, 7.824], [3.912, 6.239, 7.765], [5.095, 2.633, 10.436], [4.596, 9.443, 9.245], [2.478, 6.505, 11.995], [8.556, 4.02, 8.586], [9.779, 0.637, 7.773], [5.502, 2.811, 14.416], [8.66, 8.163, 12.343], [2.232, 6.563, 5.768], [0.428, 2.172, 10.47], [5.484, 5.274, 9.655], [7.207, -0.111, 13.653], [8.114, 3.279, 9.924], [9.762, 8.461, 11.199], [7.074, 5.351, 5.338], [8.817, 5.601, 8.909], [9.361, 3.359, 12.106], [9.993, 3.36, 6.1], [0.318, 4.761, 10.184], [4.136, 4.496, 12.773], [3.708, 4.437, 5.813], [0.726, 10.095, 9.513], [3.584, 1.677, 6.421], [1.522, 3.98, 12.263], [7.146, 3.866, 6.006], [3.188, 4.434, 10.344], [3.605, 9.195, 10.483], [8.971, 9.594, 10.255], [1.864, 7.864, 12.736], [5.812, 2.971, 5.776], [1.379, 4.927, 18.992], [1.389, 6.111, 22.608], [8.392, 6.11, 22.601], [4.892, 9.992, 21.131], [6.641, 2.156, 22.231], [8.392, 9.994, 21.132], [6.642, 3.627, 20.839], [10.144, 6.155, 20.646], [10.141, 2.156, 22.238], [4.77, 0.719, 16.092], [10.941, 6.139, 15.434], [8.374, 2.274, 18.886], [1.345, 9.038, 17.52], [6.643, 6.154, 20.646], [10.142, 3.627, 20.847], [3.082, 6.218, 18.497], [6.897, 5.178, 16.834], [4.852, 5.096, 18.992], [5.008, 9.249, 17.126], [8.392, 4.742, 21.128], [8.388, 3.304, 22.659], [8.379, 7.49, 18.628], [1.392, 4.744, 21.134], [8.382, 3.67, 17.445], [5.2, -0.421, 18.876], [10.326, 7.689, 16.921], [1.202, 3.792, 17.109], [4.854, 2.616, 16.462], [6.558, 7.796, 14.238], [5.083, 2.236, 18.462], [3.138, 0.907, 20.649], [3.14, 8.88, 20.847], [10.224, 1.173, 18.529], [1.27, -0.262, 19.052], [1.374, 2.292, 18.568], [1.39, 9.994, 21.134], [6.643, 0.904, 20.648], [8.557, 8.993, 17.232], [3.138, 6.158, 20.65], [0.877, 4.311, 15.148], [4.892, 4.742, 21.13], [6.971, 2.372, 16.662], [4.893, 6.109, 22.604], [3.086, 9.13, 16.693], [10.141, 8.878, 20.842], [4.892, 3.301, 22.657], [2.031, 6.001, 16.761], [6.642, 8.876, 20.842], [6.742, 1.056, 18.509], [8.421, -0.305, 18.957], [8.29, 4.982, 19.034], [1.391, 0.861, 22.609], [1.5, 7.543, 18.875], [10.159, 6.429, 18.617], [3.141, 2.156, 22.234], [6.961, -0.264, 16.817], [8.39, 8.552, 22.659], [1.388, 8.554, 22.66], [10.21, -0.246, 17.044], [3.162, 3.413, 16.974], [6.508, 6.337, 18.496], [3.14, 7.406, 22.235], [4.892, 8.551, 22.658], [1.392, 3.304, 22.661], [9.939, 5.114, 17.123], [8.392, 0.861, 22.608], [4.701, 7.461, 18.187], [4.891, 0.859, 22.603], [3.142, 3.628, 20.845], [10.141, 0.907, 20.652], [6.642, 7.404, 22.231], [10.14, 7.405, 22.232], [3.222, 2.23, 19.112], [2.98, 9.07, 12.93], [6.581, 0.97, 15.128], [7.181, 1.55, 11.493], [7.837, 8.861, 13.771], [5.972, 5.343, 14.398], [6.709, 7.66, 16.712], [1.273, 7.362, 14.135], [8.616, 6.119, 14.97], [7.031, 6.354, 15.339], [9.991, 2.572, 16.943]]}, "run_times": ["melt and quench of 2 cells with the learned potential PET-MAD, 64 runs (155 atoms): 1,816 to 5,618 s each on 4 vCPUs (AMD EPYC, Intel Xeon).", "r²SCAN relaxation, 128 runs (155 atoms): 90 to 798 s each on 16 vCPUs (AMD EPYC, Intel Xeon).", "HSE06 single point, 4 runs (155 atoms): 434 to 780 s each on 16 vCPUs (AMD EPYC)."]}